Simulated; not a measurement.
{"title": "C₂H₅* + H* → C₂H₆(g), at an adatom and the nearest rest atom (N–C₂H₅ and Ga–H) on otherwise H-covered GaN(0001)-2×2 with N adatoms", "sort": "recombinative desorption", "process": "epitaxy on GaN from the vapour, or its doping, pretreatment or contamination", "equation": "C₂H₅* + H* → C₂H₆(g)", "surface": "H-covered GaN(0001)-2×2 with N adatoms: the face that ends in Ga, with one adatom over a hollow and one rest atom in each 2×2 unit. Each dangling bond bears H, except at the reacting site. The site is an adatom and the nearest rest atom (N and Ga), of which the first bears C₂H₅ and the second H. In the equation, * marks a group on the surface.", "series": [{"series": "recombinative desorption, as the reaction changes (crystal: GaN; face: (0001)-2×2 with N adatoms; cover of the other sites: H; site: an adatom and the nearest rest atom)", "what_changes": "the reaction", "here": "C₂H₅* + H* → C₂H₆(g), at an adatom and the nearest rest atom (N–C₂H₅ and Ga–H)"}, {"series": "recombinative desorption, as the face changes (reaction: C₂H₅* + H* → C₂H₆(g); crystal: GaN; cover of the other sites: H)", "what_changes": "the face", "here": "(0001)-2×2 with N adatoms, at an adatom and the nearest rest atom (N–C₂H₅ and Ga–H)"}, {"series": "recombinative desorption, as the crystal changes (reaction: C₂H₅* + H* → C₂H₆(g); face: (0001)-2×2 with N adatoms; cover of the other sites: H; site: an adatom and the nearest rest atom)", "what_changes": "the crystal", "here": "GaN, at an adatom and the nearest rest atom (N–C₂H₅ and Ga–H)"}], "method": {"slab": "The slab has 8 atomic layers, and was built at the bulk's r²SCAN+rVV10 lattice constants. Its lowest two layers are held, as is the underside's ending of H on three dangling bonds in four and BF₃ on the fourth. The top's reconstruction and cover were chosen, and weren't tested against others. For this record DFT relaxed all but the 45 held atoms of the slab's 132 (Ga₄₈B₃C₂H₁₉N₅₁F₉), in a periodic cell of 11.01 by 11.01 Å at 120° (1.05 nm²) that is 27.5 Å high.", "dft": "Plane-wave PAW DFT in our DFT code, with a cutoff of 570 eV (around which the plane waves fade out), a 2×2 mesh of k-points shifted from Γ by 0.5 and 0.5 of a step, Gaussian smearing of 0.02 eV and a dipole correction. Each gas is one molecule in a box, at the same cutoff. Structures were converged on r²SCAN+rVV10's own forces, to 0.03 eV/Å unless a doubt says otherwise, by our optimiser, in which a learned potential only chooses the next point. Each energy is then a single point with a search for lower electronic states, magnetic ones included. The values in HSE06-D3(BJ), rev-vdW-DF2 and RPBE are such single points on r²SCAN+rVV10's structures, and not those methods' own minima or saddles. RPBE has no dispersion term, so can put a state that dispersion binds, as it does a large adsorbed molecule, far too high. The values on a finer k-mesh are single points on the same structures.", "search": "Paths were searched with the potential PET-MAD (PET-MAD-S 1.6, learned from r²SCAN without spin), with D3(BJ) added. From 1 choice of reacting atoms it relaxed 99 poses with the bonds half made, tried to climb from 8 of them to saddles, and drove the bonds from 26 other starts, and found 7 paths, repeats included. 3 of the lowest paths were then tried in DFT. The record gives one that runs downhill from the gas if there is one, and otherwise the lowest, preferring those without side reactions. Each saddle has a negative curvature in DFT, and was followed down on both sides. A lower path, or another reaction altogether, may exist.", "zero_point_terms": "They are harmonic, from the vibrations of 16 atoms at and around the reacting bonds, with all the others held. Each is for r²SCAN+rVV10's own states, and needn't suit a method whose value is between others."}, "known_errors": ["This sort of step missed our check against measurements. Against 6 measured barriers to the desorption of H₂ from Si, Ge and diamond, and of HCl and HBr from Ge, with zero-point terms added and the lowest of our mechanisms for each, r²SCAN+rVV10 was off by 0.33 eV on average (15% of their mean size), and too high in 4. On the same structures the error was 0.34 eV (15%) in HSE06-D3(BJ), 0.43 eV (19%) in rev-vdW-DF2, 0.49 eV (21%) in RPBE. Of 8 differences over 0.3 eV between those cases, r²SCAN+rVV10 had the right sign in 8, and was off by 0.63 eV (39%) on average. Most of the references rest on desorption peaks with an assumed prefactor, and are uncertain by about 15%. The largest misses, on diamond, are each for one mechanism. ", "In 94 random steps of this kind, a second search with two to four times the tries found a path more than 0.1 eV lower, or one with no barrier, in 6, where barriers averaged 1.0 eV. Six slower ones hadn't ended, and neither search can find a mechanism that wasn't among its routes.", "On our structures, mostly of non-metals, VASP's single points repeated 133 of r²SCAN+rVV10's barriers to 0.008 eV on average (1% of their mean size), and 159 reaction energies to 0.012 eV (1%). A finer k-mesh moved such values by under 0.01 eV on average (under 1%), and by 0.17 eV at most.", "Energies are electronic ones, extrapolated to no smearing, with no zero-point, thermal or entropy terms and no spin–orbit coupling. They hold for this slab and coverage, and the slab's size wasn't varied for this case."], "reacting_bonds": {"site_and_mechanism": "the two groups join and leave", "bonds_to_form": ["C126–H125"], "bonds_to_break": ["N119–C126", "Ga3–H125"]}, "outcome": "One saddle was found on the path.", "values": [{"quantity": "barrier", "definition": "The energy of the saddle less that of the surface before the step.", "eV": {"r²SCAN+rVV10": 3.76, "HSE06-D3(BJ)": 4.05, "rev-vdW-DF2": 3.74, "RPBE": 3.59, "r²SCAN+rVV10 on a finer k-mesh": 3.76}, "agreement": "The slab's 3 methods with dispersion span 0.31 eV, or 8% of r²SCAN+rVV10's value.", "zero_point_term_to_add_eV": {"r²SCAN+rVV10": -0.23}}, {"quantity": "reverse barrier", "definition": "The energy of the saddle less that of the path's end.", "eV": {"r²SCAN+rVV10": 2.02, "HSE06-D3(BJ)": 2.22, "rev-vdW-DF2": 2.02, "RPBE": 1.92, "r²SCAN+rVV10 on a finer k-mesh": 2.02}, "agreement": "The slab's 3 methods with dispersion span 0.20 eV, or 10% of r²SCAN+rVV10's value.", "zero_point_term_to_add_eV": {"r²SCAN+rVV10": -0.26}}, {"quantity": "reaction energy", "definition": "The energy of the products apart less that of the surface before the step. It's negative where the step releases energy. The surface after is the lowest of 2 relaxed forms.", "eV": {"r²SCAN+rVV10": 2.2, "HSE06-D3(BJ)": 2.3, "rev-vdW-DF2": 2.07, "RPBE": 1.43, "r²SCAN+rVV10 on a finer k-mesh": 2.2}, "agreement": "The slab's 3 methods with dispersion agree on the sign, and span 0.23 eV, or 10% of r²SCAN+rVV10's value. RPBE, without dispersion, has the same sign as r²SCAN+rVV10.", "zero_point_term_to_add_eV": {"r²SCAN+rVV10": 0.01}}, {"quantity": "reaction energy before anything leaves", "definition": "The energy of the path's end less that of the surface before the step.", "eV": {"r²SCAN+rVV10": 1.73, "HSE06-D3(BJ)": 1.82, "rev-vdW-DF2": 1.72, "RPBE": 1.66, "r²SCAN+rVV10 on a finer k-mesh": 1.74}, "agreement": "The slab's 3 methods with dispersion agree on the sign, and span 0.10 eV, or 6% of r²SCAN+rVV10's value. RPBE, without dispersion, has the same sign as r²SCAN+rVV10.", "zero_point_term_to_add_eV": {"r²SCAN+rVV10": 0.03}}, {"quantity": "desorption energy of what leaves", "definition": "The energy of the products apart less that of the path's end. It includes the surface's relaxation afterwards, and no barrier to it was searched for.", "eV": {"r²SCAN+rVV10": 0.46, "HSE06-D3(BJ)": 0.48, "rev-vdW-DF2": 0.35, "RPBE": -0.24, "r²SCAN+rVV10 on a finer k-mesh": 0.46}, "agreement": "The slab's 3 methods with dispersion agree on the sign, and span 0.13 eV, or 28% of r²SCAN+rVV10's value. RPBE, without dispersion, has the opposite sign to r²SCAN+rVV10.", "zero_point_term_to_add_eV": {"r²SCAN+rVV10": -0.02}}], "rate_constants": {"about": "log₁₀ of rates in s⁻¹ over one saddle at one site, by harmonic transition-state theory. Each takes its method's energies, and r²SCAN+rVV10's quantum vibrations of the atoms that the zero-point terms cover, with those under 50 cm⁻¹ raised to that. The spread is that of the methods with dispersion. It isn't the whole error, since tunnelling, other paths, anharmonic motion and the other atoms' entropy are left out. None is given where a barrier is too low for the theory, or from a molecule that the method binds by under 3kT. They haven't been checked against measurements, and aren't rates of growth or etching.", "tables": [{"of": "From the surface before the step over the saddle.", "rates": [{"celsius": 700, "log10_per_second": {"r²SCAN+rVV10": -2.9, "HSE06-D3(BJ)": -4.4, "rev-vdW-DF2": -2.7, "RPBE": -2.0}, "spread_in_decades": 1.7}, {"celsius": 900, "log10_per_second": {"r²SCAN+rVV10": 0.4, "HSE06-D3(BJ)": -0.8, "rev-vdW-DF2": 0.5, "RPBE": 1.1}, "spread_in_decades": 1.3}, {"celsius": 1100, "log10_per_second": {"r²SCAN+rVV10": 2.7, "HSE06-D3(BJ)": 1.7, "rev-vdW-DF2": 2.8, "RPBE": 3.3}, "spread_in_decades": 1.1}]}, {"of": "Backwards from the path's end over the saddle. The molecule can desorb instead, so this doesn't rank gases by how readily they react.", "rates": [{"celsius": 700, "log10_per_second": {"r²SCAN+rVV10": 4.7, "HSE06-D3(BJ)": 3.7, "rev-vdW-DF2": 4.7, "RPBE": null}, "spread_in_decades": 1.0}, {"celsius": 900, "log10_per_second": {"r²SCAN+rVV10": 6.4, "HSE06-D3(BJ)": 5.5, "rev-vdW-DF2": 6.4, "RPBE": null}, "spread_in_decades": 0.9}, {"celsius": 1100, "log10_per_second": {"r²SCAN+rVV10": 7.6, "HSE06-D3(BJ)": 6.8, "rev-vdW-DF2": null, "RPBE": null}}]}]}, "notes": ["The path was built on another form of the surface, to which the potential relaxed it. In DFT that lies 0.09 eV below the prepared one, whose place it takes as the reference."], "states": {"about": "All of these are r²SCAN+rVV10's, unless a key names another method. An atom's number is its place in the cell, and a bonded neighbour is any atom within about 1.3 times the sum of the covalent radii, which at a saddle can be a mere contact. Energies count from the surface before the step, with any arriving gas far away. An imaginary wavenumber is from DFT's curvature along a direction that the optimiser's model gave, so its size is a lower limit. Atoms' moments are Hirshfeld's. A slab's gap and edges are those of the whole thin slab at its k-points, surface states and underside included, so they aren't the material's own. Those points omit Γ, so they can overstate even the slab's gap, and serve only to compare states. Where a molecule has no bound empty level, its LUMO is a state of its box. The dipole is the whole cell's, and is positive where its positive end is on top.", "in_order": [{"state": "the surface before the step", "is": "a minimum", "energy_eV": 0.0, "lengths_Å": {"C126–H125": 3.78, "N119–C126": 1.46, "Ga3–H125": 1.58}, "bonded_neighbours_Å": {"Ga3": "H125 1.58, N17 1.94, N15 1.94, N13 1.94", "N119": "C126 1.46, Ga7 2.07, Ga10 2.09, Ga6 2.09", "H125": "Ga3 1.58", "C126": "H131 1.10, H132 1.10, N119 1.46, C127 1.52"}, "bader_charges_e": {"Ga3": 1.52, "N119": -1.34, "H125": -0.44, "C126": 0.41}, "gap_eV": {"r²SCAN+rVV10": 2.73, "HSE06-D3(BJ)": 3.58}, "band_edges_from_the_vacuum_eV": {"r²SCAN+rVV10": {"highest_filled": -5.51, "lowest_empty": -2.78}, "HSE06-D3(BJ)": {"highest_filled": -6.0, "lowest_empty": -2.42}}, "dipole_e_Å": 1.59}, {"state": "the path's start", "is": "a minimum", "energy_eV": 0.0, "lengths_Å": {"C126–H125": 3.79, "N119–C126": 1.46, "Ga3–H125": 1.58}}, {"state": "the saddle", "is": "a saddle", "energy_eV": 3.76, "lengths_Å": {"C126–H125": 1.77, "N119–C126": 3.64, "Ga3–H125": 1.65}, "angles_deg": {"N119–C126–H125": 74, "Ga3–H125–C126": 163}, "imaginary_wavenumber_per_cm": 506, "bonded_neighbours_Å": {"Ga3": "H125 1.65, N13 1.94, N15 1.94, N17 1.95", "N119": "Ga10 2.05, Ga7 2.05, Ga6 2.05", "H125": "Ga3 1.65", "C126": "H132 1.08, H131 1.08, C127 1.49"}, "bader_charges_e": {"Ga3": 1.43, "N119": -1.11, "H125": -0.28, "C126": -0.06}, "moments_muB": {"cell": 0.0, "N119": -0.77, "C126": 0.53, "Ga3": 0.12}, "gap_eV": {"r²SCAN+rVV10": 0.24, "HSE06-D3(BJ)": 0.99}, "dipole_e_Å": 1.48}, {"state": "the path's end", "is": "a minimum", "energy_eV": 1.73, "lengths_Å": {"C126–H125": 1.1, "N119–C126": 3.75, "Ga3–H125": 2.64}, "bonded_neighbours_Å": {"Ga3": "N17 1.83, N15 1.85, N13 1.85", "N119": "Ga6 1.97, Ga7 1.97, Ga10 1.99", "H125": "C126 1.10", "C126": "H132 1.09, H125 1.10, H131 1.10, C127 1.52"}, "bader_charges_e": {"Ga3": 1.62, "N119": -1.46, "H125": -0.04, "C126": 0.02}, "gap_eV": {"r²SCAN+rVV10": 1.37, "HSE06-D3(BJ)": 2.26}, "dipole_e_Å": 1.44}, {"state": "the surface after the step", "is": "a minimum", "bonded_neighbours_Å": {"Ga3": "N17 1.83, N13 1.85, N15 1.85", "N119": "Ga7 1.97, Ga6 1.97, Ga10 1.98"}, "bader_charges_e": {"Ga3": 1.59, "N119": -1.47}, "gap_eV": {"r²SCAN+rVV10": 1.24, "HSE06-D3(BJ)": 2.12}, "band_edges_from_the_vacuum_eV": {"r²SCAN+rVV10": {"highest_filled": -4.67, "lowest_empty": -3.44}, "HSE06-D3(BJ)": {"highest_filled": -5.19, "lowest_empty": -3.06}}, "dipole_e_Å": 1.26}, {"state": "the leaving gas", "is": "a molecule of C₂H₆", "lengths_Å": {"C126–H125": 1.09}, "bonded_neighbours_Å": {"H125": "C126 1.09", "C126": "H132 1.09, H131 1.09, H125 1.09, C127 1.52"}, "bader_charges_e": {"H125": -0.02, "C126": 0.06}, "homo_lumo_gap_eV": {"r²SCAN+rVV10": 8.36, "HSE06-D3(BJ)": 8.75}}]}, "structures": {"about": "Positions in Å of the reacting groups and the atoms that hold them, with the vacuum along +z. The slab is periodic in its plane, so two bonded atoms may be printed a cell apart. The minima and saddles are r²SCAN+rVV10's.", "the path's start": "Ga3 0.92 1.59 16.42; Ga6 3.58 3.32 16.46; Ga7 1.08 4.77 16.44; Ga10 3.58 6.21 16.46; N13 1.81 0.04 15.68; N15 -0.87 1.59 15.68; N17 1.81 3.14 15.68; N119 2.72 4.77 17.70; H125 0.92 1.60 17.99; C126 2.63 4.77 19.16; C127 3.99 4.77 19.83; H128 3.89 4.77 20.92; H129 4.56 3.88 19.54; H130 4.57 5.64 19.54; H131 2.07 5.65 19.49; H132 2.06 3.89 19.49", "the saddle": "Ga3 0.92 1.59 16.44; Ga6 3.60 3.30 16.45; Ga7 1.06 4.77 16.45; Ga10 3.60 6.23 16.45; N13 1.82 0.04 15.68; N15 -0.87 1.59 15.68; N17 1.81 3.14 15.68; N119 2.75 4.77 17.61; H125 0.96 1.69 18.09; C126 1.40 2.15 19.74; C127 2.81 1.68 19.80; H128 3.28 1.89 20.77; H129 2.89 0.61 19.63; H130 3.43 2.19 19.05; H131 1.21 3.22 19.65; H132 0.63 1.58 20.25", "the path's end": "Ga3 0.91 1.59 15.98; Ga6 3.58 3.39 16.55; Ga7 1.14 4.80 16.55; Ga10 3.55 6.15 16.55; N13 1.82 0.00 15.68; N15 -0.91 1.58 15.67; N17 1.82 3.15 15.66; N119 2.74 4.75 17.71; H125 0.74 0.72 18.46; C126 1.00 1.67 18.95; C127 2.42 1.65 19.51; H128 2.69 2.64 19.89; H129 2.52 0.92 20.30; H130 3.15 1.40 18.73; H131 0.89 2.51 18.25; H132 0.25 1.83 19.73"}, "run_times": ["relaxations with the learned potential PET-MAD and D3(BJ) (132 atoms): 118 s on 8 vCPUs (AMD EPYC).", "search for the step's paths with the learned potential PET-MAD and D3(BJ) (132 atoms): 9,347 s on 16 vCPUs (AMD EPYC).", "r²SCAN+rVV10 relaxation in our DFT code, with the learned potential PET-MAD choosing the steps, 4 runs (124 to 132 atoms): 113 to 282 s each on 16 vCPUs (AMD EPYC, Intel Xeon).", "r²SCAN+rVV10 single point in our DFT code, with a search for lower electronic states, 8 runs (124 to 132 atoms): 143 to 580 s each on 16 vCPUs (AMD EPYC, Intel Xeon).", "r²SCAN+rVV10 search for saddles and their ends in our DFT code, with the learned potential PET-MAD choosing the steps (132 atoms): 7,190 s on 16 vCPUs (AMD EPYC).", "r²SCAN+rVV10 relaxation of a molecule in our DFT code, with the learned potential PET-MAD choosing the steps (8 atoms): 42 s on 8 vCPUs (Intel Xeon).", "r²SCAN+rVV10 single point of a molecule in our DFT code, with a search for lower electronic states, 2 runs (8 atoms): 31 to 36 s each on 8 vCPUs (Intel Xeon).", "rev-vdW-DF2 single point of a molecule in our DFT code, with a search for lower electronic states (8 atoms): 19 s on 8 vCPUs (Intel Xeon).", "RPBE single point of a molecule in our DFT code, with a search for lower electronic states (8 atoms): 12 s on 8 vCPUs (Intel Xeon).", "HSE06-D3(BJ) single point of a molecule in our DFT code, with a search for lower electronic states (8 atoms): 23 s on 8 vCPUs (Intel Xeon).", "rev-vdW-DF2 single point in our DFT code, with a search for lower electronic states (132 atoms): 107 s on 16 vCPUs (AMD EPYC).", "RPBE single point in our DFT code, with a search for lower electronic states (132 atoms): 184 s on 16 vCPUs (Intel Xeon).", "HSE06-D3(BJ) single point in our DFT code, with a search for lower electronic states (132 atoms): 1,787 s on 16 vCPUs (Intel Xeon).", "r²SCAN+rVV10 single point in our DFT code, with a search for lower electronic states (132 atoms): 442 s on 32 vCPUs (Intel Xeon).", "rev-vdW-DF2 single points on 3 structures in our DFT code, with a search for lower electronic states (132 atoms): 610 s on 16 vCPUs (AMD EPYC).", "RPBE single points on 3 structures in our DFT code, with a search for lower electronic states (132 atoms): 1,604 s on 16 vCPUs (Intel Xeon).", "HSE06-D3(BJ) single points on 3 structures in our DFT code, with a search for lower electronic states (132 atoms): 3,320 s on 32 vCPUs (AMD EPYC 9755).", "r²SCAN+rVV10 single points on 3 structures in our DFT code, with a search for lower electronic states (132 atoms): 3,598 s on 32 vCPUs (Intel Xeon).", "r²SCAN+rVV10 force constants by finite differences in our DFT code, 4 runs (124 to 132 atoms): 869 to 18,179 s each on 16 vCPUs (AMD EPYC, Intel Xeon).", "r²SCAN+rVV10 force constants by finite differences in our DFT code (8 atoms): 189 s on 8 vCPUs (Intel Xeon)."]}